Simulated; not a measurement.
{"conductor": "CuAl2 (θ phase)", "grain_boundary": "asymmetric 31° boundary (-5 -3 4)/(-3 2 1)", "guest": "C", "series": ["One C atom in each repeat of the asymmetric 31° boundary (-5 -3 4)/(-3 2 1) of CuAl2 (θ phase)"], "method_of_the_energies": "Plane-wave PAW DFT in our DFT code, at 0 K, without vibrations or spin–orbit coupling. The periodic cell has 236 atoms, and two boundaries about 15 Å apart, which an inversion makes alike. r²SCAN relaxed its atoms (to 0.015 eV/Å, on a coarser mesh, and without the program's test for saddles) and its third vector. The energies are single points on a mesh of 18 k-points in the whole zone, in a single layer along the normal, with a Gaussian smearing of 0.15 eV extrapolated to none, and with the search for lower electronic states on. Those in PBEsol and RPBE are on r²SCAN's structures, scaled evenly to each method's own bulk volume. The plane waves fade out smoothly around 540 eV in r²SCAN, 510 eV in PBEsol and 510 eV in RPBE. The segregation energy is the cost of moving the guest to the boundary from the perfect crystal, so a negative one favours the boundary. In the perfect crystal the guest is taken as an added atom, and has the lowest of 3 forms that r²SCAN relaxed, in holes that a learned potential proposed. That cell is fixed, and has 144 sites and 66 k-points. Any of the host's formula units that are gained or lost count at the bulk's energy. The clean boundary has the same cutoffs and k-points.", "method_of_the_resistance": "Landauer transmission at zero bias between two semi-infinite perfect crystals, from plane-wave PAW DFT in our DFT code, in r²SCAN, PBEsol and LAK (the meta-GGA of Lebeda, Aschebrock and Kümmel), all on one structure. The junction's potential comes from a slab of 346 atoms, with about 15 Å or more of each crystal, k-points that span 38 Å or more, a Gaussian smearing of 0.1 eV and no search for lower electronic states. Each crystal's potential comes from a bulk run of its own. The plane waves fade out smoothly around 540 eV in r²SCAN, 510 eV in PBEsol and 570 eV in LAK. The conductance per area, G, is averaged over the electrons' energies at 300 K, with the atoms at rest, and is summed over 42 inequivalent k-points in r²SCAN, on a fixed mesh of 10×8. With G₁ and G₂ the perfect crystals' ballistic conductances, the specific resistance is 1/G − (1/G₁ + 1/G₂)/2, a formula that takes the arriving electrons' directions to be randomised. 1 fΩ m² is 10⁻¹⁵ Ω m². The junction is one boundary of the periodic cell, cut midway to the next on each side, and not relaxed again. The program's second, refined self-consistent run was left out.", "structure_found_by": "The clean boundary is the lowest that r²SCAN relaxed after a search on learned potentials. The learned potential PET-MAD relaxed one C atom in each of 199 of the boundary's holes, which gave 95 unlike sites that lie within 4 Å of its plane and beside a disturbed atom. This series takes that potential's three lowest, and others spread evenly over its ranks. This one was number 3 from the lowest, and r²SCAN relaxed it, with no annealing. The guests repeat with the cell.", "tests": "For three lone O and C atoms at such boundaries in Ru and Cu, finer meshes at the boundary changed the segregation energy by at most 0.025 eV (2.5%). A finer sum over k-points, with 15 Å of each crystal in place of 11, changed the added resistance by at most 3% of itself. Thicker grains weren't tested with a guest. Without one, grains about 1.7 times as thick changed the resistance by 7% in MoSi2, by 4% in Cu and by under 2% in seven other conductors. On 15 ordered grain boundaries in 11 conductors, 25 Å of each crystal in the slab changed the resistance by at most 0.5%. As a second code, SIESTA with TBtrans repeated 21 of our smaller general boundaries and faults in PBEsol, on the same structures and by the same formula. Of those, 9 had guests, and all were drawn at random. Our DFT code's whole resistance differed from SIESTA's by a median 0.9%, and by at most 19%.", "lab_check": "We found no usable measurement of what a known amount of an impurity adds to a boundary's resistance. On elemental metals' clean boundaries this method missed its lab check, as in earlier studies, since real polycrystals resisted up to several times as much. These energies haven't been compared with measurements.", "geometry": {"chosen": "At random, from the boundaries with unlike planes on the two sides that fit a small periodic cell, are turned by over 15° and lie over 10° from a symmetric one. It stands for a general boundary, but isn't a draw from a real film's.", "lower grain": {"plane": "(-5 -3 4)", "along_x": "[1 -3 -1]"}, "upper grain": {"plane": "(-3 2 1)", "along_x": "[-1 -1 -1]"}, "disorientation_deg": 31, "that_smallest_equivalent_rotation's_axis_from_the_boundary's_normal_deg": 90, "largest_strain_of_either_grain_in_the_plane_percent": 0.4, "r²SCAN_lattice_constants_A": [6.001, 6.001, 4.8]}, "guests_per_nm2": 0.91, "segregation_energy_eV": {"r²SCAN": -0.39, "PBEsol": -0.47, "RPBE": -0.32}, "resistance": {"r²SCAN": {"specific_resistance_fOhm_m2": 1.07, "conductance_per_fOhm_m2": 0.4699, "perfect_crystal's_ballistic_conductance_per_fOhm_m2": {"lower grain": 0.962, "upper grain": 0.933}, "percent_of_channels_reflected": {"lower grain": 51.1, "upper grain": 49.6}, "percent_that_must_reflect_for_want_of_a_channel_at_the_same_wavevector_of_this_cell": {"lower grain": 7.0, "upper grain": 4.0}, "change_in_the_resistance_on_every_other_k_point_percent": 0.5}, "PBEsol": {"specific_resistance_fOhm_m2": 1.01, "conductance_per_fOhm_m2": 0.4917, "perfect_crystal's_ballistic_conductance_per_fOhm_m2": {"lower grain": 0.995, "upper grain": 0.964}, "percent_of_channels_reflected": {"lower grain": 50.6, "upper grain": 49.0}, "percent_that_must_reflect_for_want_of_a_channel_at_the_same_wavevector_of_this_cell": {"lower grain": 6.0, "upper grain": 3.0}, "change_in_the_resistance_on_every_other_k_point_percent": 1.7}, "LAK": {"specific_resistance_fOhm_m2": 1.1, "conductance_per_fOhm_m2": 0.4588, "perfect_crystal's_ballistic_conductance_per_fOhm_m2": {"lower grain": 0.944, "upper grain": 0.915}, "percent_of_channels_reflected": {"lower grain": 51.4, "upper grain": 49.9}, "percent_that_must_reflect_for_want_of_a_channel_at_the_same_wavevector_of_this_cell": {"lower grain": 7.0, "upper grain": 4.0}, "change_in_the_resistance_on_every_other_k_point_percent": 0.3}}, "its_range_across_methods_as_percent_of_their_mean": 8.5, "resistivity_that_one_such_boundary_across_a_line_every_10_nm_would_add_uOhm_cm": {"r²SCAN": 10.7, "PBEsol": 10.1, "LAK": 11.0}, "the_clean_boundary": {"r²SCAN_energy_J_m2": 0.49, "specific_resistance_fOhm_m2": {"r²SCAN": 0.999, "PBEsol": 0.932, "LAK": 1.03}}, "added_resistance": {"fOhm_m2": {"r²SCAN": 0.073, "PBEsol": 0.081, "LAK": 0.069}, "as_percent_of_the_clean": {"r²SCAN": 7.3, "PBEsol": 8.7, "LAK": 6.7}, "agreement": "Every method has the resistance rise.", "fOhm_m2_on_every_other_k_point": {"r²SCAN": 0.072, "PBEsol": 0.082, "LAK": 0.068}}, "the_boundary": {"about": "In r²SCAN, against the perfect crystal with as many atoms. An atom is disturbed if its dozen or so nearest neighbours lie, as a root mean square, over 0.24 Å from their places on either side, where one of the wrong element counts as missing. Those counts, the distances and the holes are of the host's atoms alone. A guest's neighbours reach to 1.25 times its shortest bond to another element, allowing for the atoms' sizes.", "guests": [{"height_over_the_boundary's_plane_A": -1.0, "neighbours_A": [["Al", 2.02], ["Al", 2.08], ["Al", 2.09], ["Al", 2.13], ["Al", 2.16], ["Al", 2.21]], "Voronoi_volume_A3": 9.8}], "the_guest_in_the_bulk": {"sort": "an added atom", "neighbours_A": [["Al", 1.96], ["Al", 1.96], ["Al", 1.96], ["Al", 1.96]], "Voronoi_volume_A3": 10.9}, "farthest_that_a_host_atom_moved_A": 0.89, "with_the_guests": {"repeat's_area_A2": 110.3, "excess_volume_A3_per_A2": 0.09, "disturbed_atoms_per_nm2": 46.2, "thickness_of_their_layer_A": 8.7, "change_in_pairs_within_2.96_A_per_nm2": {"Al–Al": 22.7, "Al–Cu": -1.8, "Cu–Cu": 0.9}, "shortest_distances_A": {"Al–Al": {"here": 2.56, "in_the_bulk": 2.7}, "Al–Cu": {"here": 2.32, "in_the_bulk": 2.56}, "Cu–Cu": {"here": 2.32, "in_the_bulk": 2.4}}, "roomiest_hole's_distance_to_its_atoms_A": {"here": 2.19, "in_the_bulk": 1.85}}, "clean": {"repeat's_area_A2": 110.3, "excess_volume_A3_per_A2": 0.05, "disturbed_atoms_per_nm2": 42.6, "thickness_of_their_layer_A": 7.5, "change_in_pairs_within_2.96_A_per_nm2": {"Al–Al": 19.9, "Al–Cu": -2.7, "Cu–Cu": -0.9}, "shortest_distances_A": {"Al–Al": {"here": 2.62, "in_the_bulk": 2.7}, "Al–Cu": {"here": 2.34, "in_the_bulk": 2.56}, "Cu–Cu": {"here": 2.35, "in_the_bulk": 2.4}}, "roomiest_hole's_distance_to_its_atoms_A": {"here": 2.13, "in_the_bulk": 1.85}}}, "structure": {"repeat_in_the_plane_A": [[9.7691, 0.0, 0.0], [3.799, 11.289, 0.0]], "lower_crystal": {"fills_the_heights_below_A": 0.0, "vectors_A": [[-9.7691, 0.0, 0.0], [-3.799, -11.289, 0.0], [3.1029, 3.6834, 0.7826]], "atoms_A": [["Cu", 4.945, 4.665, 0.39], ["Cu", 4.364, 6.385, 1.958], ["Al", 1.897, 4.62, -2.565], ["Al", 6.161, 6.907, 0.218], ["Al", 4.988, 5.257, -2.099], ["Al", 3.07, 6.271, -0.249]]}, "atoms_between_A": [["Al", 6.171, 6.9, 0.188], ["Al", 10.508, 5.025, 0.275], ["Cu", 4.94, 4.646, 0.348], ["Cu", 11.705, 10.306, 0.362], ["Al", 6.172, 9.971, 0.57], ["Al", 10.503, 8.086, 0.574], ["Al", 3.815, 8.707, 0.99], ["Al", 9.243, 10.601, 1.021], ["Cu", 1.261, 2.714, 1.184], ["Cu", 8.048, 8.387, 1.213], ["Al", 5.48, 2.316, 1.262], ["Al", 9.8, 0.472, 1.321], ["Al", 8.578, 2.961, 1.759], ["Al", 3.127, 1.102, 1.85], ["Cu", 4.364, 6.375, 1.912], ["Cu", 7.342, 0.72, 1.937], ["Al", 3.13, 4.147, 2.088], ["Al", 8.593, 6.064, 2.119], ["Al", 6.262, 4.745, 2.529], ["Al", 11.635, 6.662, 2.552], ["Cu", 10.457, 4.425, 2.769], ["Al", 6.214, 7.863, 2.819], ["Cu", 7.448, 10.083, 2.823], ["Al", 11.637, 9.709, 2.862], ["Al", 4.97, 10.423, 3.35], ["Cu", 3.733, 8.13, 3.429], ["Al", 9.303, 8.485, 3.467], ["Cu", 6.778, 2.419, 3.478], ["Al", 1.206, 2.128, 3.701], ["Al", 5.586, 0.183, 3.759], ["Al", 4.303, 2.686, 3.988], ["Al", 8.664, 0.83, 4.141], ["Al", 4.182, 5.633, 4.287], ["Cu", 9.837, 6.163, 4.316], ["Cu", 3.069, 0.551, 4.348], ["Al", 8.682, 3.804, 4.44], ["Al", 7.407, 6.428, 4.762], ["Cu", 6.26, 4.133, 5.004], ["Cu", 12.946, 9.882, 5.049], ["Al", 1.791, 4.523, 5.147], ["Al", 11.703, 7.679, 5.183], ["Al", 7.484, 9.593, 5.376], ["Al", 5.117, 8.085, 5.392], ["Al", 10.572, 10.132, 5.871], ["Al", 6.773, 1.831, 5.98], ["Cu", 9.224, 7.845, 6.016], ["Cu", 2.342, 2.219, 6.027], ["Al", 5.181, 11.232, 6.17], ["Cu", 5.591, 5.935, 6.306], ["Al", 4.261, 3.715, 6.419], ["Al", 4.403, 0.622, 6.481], ["Al", 9.692, 2.508, 6.636], ["Al", 9.316, 5.425, 6.685], ["C", 5.881, 9.354, 6.764], ["Cu", 8.697, 0.231, 6.895], ["Al", 3.257, 6.22, 7.001], ["Al", 3.762, 9.202, 7.37], ["Al", 7.085, 7.694, 7.429], ["Cu", 8.861, 9.687, 7.623], ["Al", 6.609, 4.302, 7.821], ["Al", 10.893, 7.568, 7.862], ["Al", 1.617, 4.219, 8.027], ["Cu", 5.345, 2.182, 8.063], ["Al", 2.762, 1.779, 8.507], ["Cu", 5.152, 6.554, 8.519], ["Al", 7.746, 1.835, 8.628], ["Cu", 8.935, 4.035, 8.634], ["Al", 6.4, 10.076, 8.643], ["Al", 11.199, 10.177, 8.768], ["Cu", 4.067, 4.18, 8.8], ["Al", 0.236, 0.126, 9.194], ["Al", 4.953, 0.129, 9.371], ["Cu", 7.554, 5.977, 9.441], ["Cu", 2.684, 6.013, 9.5], ["Al", 8.769, 8.234, 9.685], ["Al", 3.856, 8.21, 9.78], ["Al", 10.007, 5.715, 10.184], ["Cu", 6.366, 7.932, 10.231], ["Cu", 11.205, 7.971, 10.281], ["Al", 10.065, 2.638, 10.345], ["Al", 5.2, 2.699, 10.51], ["Al", 5.179, 5.597, 10.631], ["Al", 7.605, 3.895, 10.875], ["Al", 2.62, 3.901, 10.915], ["Cu", 5.188, 9.911, 10.974], ["Cu", 10.045, 9.935, 11.056], ["Al", 2.61, 0.861, 11.062], ["Al", 7.489, 0.852, 11.116], ["Cu", 0.176, 0.541, 11.757], ["Al", 12.471, 9.654, 11.772], ["Al", 7.582, 9.589, 11.775], ["Cu", 5.031, 0.533, 11.855], ["Al", 7.64, 6.538, 11.988], ["Al", 2.712, 6.538, 12.004], ["Al", 5.115, 7.8, 12.494], ["Al", 9.977, 7.793, 12.502], ["Cu", 8.765, 2.467, 12.613], ["Cu", 3.825, 2.445, 12.642], ["Al", 9.999, 4.703, 12.689], ["Al", 5.102, 4.58, 12.976], ["Al", 1.402, 2.161, 13.321], ["Al", 6.326, 2.154, 13.348], ["Cu", 7.584, 4.407, 13.42], ["Cu", 2.634, 4.398, 13.438], ["Al", 5.206, 10.415, 13.528], ["Al", 10.107, 10.42, 13.575], ["Al", 8.684, 0.362, 14.032], ["Al", 3.765, 0.334, 14.057], ["Cu", 11.241, 6.353, 14.201], ["Cu", 6.374, 6.35, 14.217], ["Al", 12.489, 8.583, 14.244], ["Al", 7.617, 8.567, 14.269], ["Al", 8.813, 6.068, 14.904], ["Al", 3.898, 6.083, 14.934], ["Cu", 5.17, 8.294, 14.972], ["Cu", 10.062, 8.294, 14.992], ["Al", 8.83, 2.977, 15.111], ["Al", 3.902, 2.987, 15.133]], "upper_crystal": {"fills_the_heights_above_A": 15.376, "vectors_A": [[-4.8846, 0.0, 0.0], [1.0856, -11.289, 0.0], [-2.3837, 3.8727, 1.57]], "atoms_A": [["Cu", 6.348, 6.346, 14.2], ["Cu", 5.159, 8.285, 14.983], ["Al", 3.926, 2.993, 15.127], ["Al", 5.08, 7.765, 12.486], ["Al", 5.099, 4.7, 12.701], ["Al", 3.907, 6.058, 14.911]]}}, "run_times": ["relaxations of the guest in the boundary's holes, on the learned potential PET-MAD (236 atoms): 800 s on 32 vCPUs (AMD EPYC).", "r²SCAN relaxation of the boundary with its guest, in our DFT code (236 atoms): 320 s on 16 vCPUs (AMD EPYC).", "r²SCAN single points of the grains' perfect crystals, in our DFT code (6 atoms): 6 s on one H200.", "r²SCAN relaxation of the clean boundary, in our DFT code (234 atoms): 15 s on one H200.", "relaxations of the guest in the perfect crystal's holes, on the learned potential PET-MAD (145 atoms): 121 s on 32 vCPUs (AMD EPYC).", "r²SCAN relaxation of the guest in the perfect crystal, in our DFT code, 3 runs (145 atoms): 13 to 15 s each on one H200.", "r²SCAN single point of the perfect supercell, in our DFT code, 2 runs (144 atoms): 9 to 60 s each on one H200.", "r²SCAN single point of the guest in the perfect crystal, in our DFT code (145 atoms): 52 s on one H200.", "PBEsol relaxation of the bulk, in our DFT code (6 atoms): 36 s on 16 vCPUs (AMD EPYC).", "PBEsol single point of the guest in the perfect crystal, in our DFT code (145 atoms): 30 s on one H200.", "PBEsol single point of the perfect supercell, in our DFT code (144 atoms): 23 s on one H200.", "RPBE relaxation of the bulk, in our DFT code (6 atoms): 35 s on 16 vCPUs (AMD EPYC).", "RPBE single point of the guest in the perfect crystal, in our DFT code (145 atoms): 40 s on one H200.", "RPBE single point of the perfect supercell, in our DFT code (144 atoms): 26 s on one H200.", "r²SCAN single point of the bicrystal with its guests, in our DFT code (236 atoms): 1,453 s on 32 vCPUs (AMD EPYC 9755).", "r²SCAN single points of the grains' perfect crystals, in our DFT code (6 atoms): 16 s on one H100.", "PBEsol single point of the bicrystal with its guests, in our DFT code (236 atoms): 362 s on 32 vCPUs (AMD EPYC).", "PBEsol single points of the grains' perfect crystals, in our DFT code (6 atoms): 13 s on one H100.", "RPBE single point of the bicrystal with its guests, in our DFT code (236 atoms): 406 s on 32 vCPUs (AMD EPYC).", "RPBE single points of the grains' perfect crystals, in our DFT code (6 atoms): 15 s on one H100.", "r²SCAN single point of the bicrystal, in our DFT code (234 atoms): 45 s on one H100.", "PBEsol single point of the bicrystal, in our DFT code (234 atoms): 30 s on one H100.", "RPBE single point of the bicrystal, in our DFT code (234 atoms): 33 s on one H100.", "r²SCAN transmission in our DFT code, 2 runs (345 to 346 atoms): 146 to 157 s each on one H100.", "PBEsol transmission in our DFT code, 2 runs (345 to 346 atoms): 131 s each on one H100.", "LAK transmission in our DFT code, 2 runs (345 to 346 atoms): 161 to 170 s each on one H100.", "r²SCAN relaxation of the boundary with its guests taken out again, in our DFT code (234 atoms): 342 s on 16 vCPUs (Intel Xeon 6975P-C)."]}